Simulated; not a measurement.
{"formula": "Cu2NiSiO5", "space_group": "C2/m", "property": "magnetic ground state among collinear orders", "method": {"name": "r²SCAN+U (U = 2.4 eV on Ni)", "program": "dft", "known_error": "On oxides and halides with a U in our tests, it told rightly whether a magnet has a net moment or is an antiferromagnet in 158 of 184, missed measured ordered moments by 0.3 μB on average, and gave an order to 10 of 11 that really have none."}, "notes": ["The moments are spins alone, and a site's is that within a sphere whose radius is about 0.4 of its atom's shortest bond.", "A label such as Cu1 counts that element's sites, in the structure's order.", "r²SCAN binds monovalent Cu in oxides too weakly against divalent Cu and the metal, by about 0.1 eV for each Cu atom in our test against measurement. So it makes Cu₂O unstable against CuO and Cu, though the real one is stable."], "caution": "Some of these results are doubtful; see the notes after them.", "values": {"magnetic_order": "antiferromagnetic", "kind_of_order_is_decided_in_this_method": true, "net_moment_μB_per_formula_unit": 0.0, "site_moments_μB": {"Cu1": [0.62, -0.62], "Cu2": [0.65, -0.65], "Ni": [1.71, -1.71], "O1": [0.05, -0.05], "O2": [0.17, -0.17], "O4": [0.11, -0.11, 0.06, -0.06]}, "list_of_orders": [{"order": "the ground state's order (spins opposed in none of the Cu2–Cu2 pairs at 2.85 Å, half of the Cu1–Cu2 pairs at 2.92 Å and none of the Cu1–Ni pairs at 3.50 Å)", "energy_meV_per_magnetic_atom": -7.9}, {"order": "spins opposed in all of the Cu2–Cu2 pairs at 2.85 Å, none of the Cu1–Cu2 pairs at 2.92 Å and none of the Cu1–Ni pairs at 3.50 Å", "energy_meV_per_magnetic_atom": -7.3}, {"order": "spins opposed in all of the Cu2–Cu2 pairs at 2.85 Å, none of the Cu1–Cu2 pairs at 2.92 Å and all of the Cu1–Ni pairs at 3.50 Å", "energy_meV_per_magnetic_atom": -7.2}, {"order": "Cu opposed to Ni (spins opposed in none of the Cu2–Cu2 pairs at 2.85 Å, none of the Cu1–Cu2 pairs at 2.92 Å and all of the Cu1–Ni pairs at 3.50 Å)", "energy_meV_per_magnetic_atom": -0.9}, {"order": "parallel spins", "energy_meV_per_magnetic_atom": 0}]}, "structure": {"cell": {"a": 9.341, "b": 6.251, "c": 7.909, "beta": 118.82}, "sites": [["Cu", "4e", 0.25, 0.25, 0], ["Cu", "4i", 0.1124, 0, 0.1998], ["Ni", "4h", 0, 0.2624, 0.5], ["Si", "4i", 0.272, 0, 0.6482], ["O", "4i", 0.1047, 0, 0.4336], ["O", "4i", 0.1288, 0, 0.9701], ["O", "4i", 0.4355, 0, 0.6277], ["O", "8j", 0.2435, 0.2173, 0.7449]], "relaxed_in": "r²SCAN+U (U = 2.4 eV on Ni)", "starting_structure": "a calculated one from the Open Quantum Materials Database"}, "ground_state": {"method": "r²SCAN+U", "program": "dft", "energy_above_hull_meV_per_atom": 42}, "notes_on_the_results": {"notes": ["By their coarse meshes of k-points, the list's energies can be several meV off.", "Spins are parallel out to 2.83 Å, and opposed in half of the Cu1–Cu2 pairs at 2.92 Å and in all of the Ni–Ni pairs at 2.97 Å. The spins form (010) layers 1.6 Å apart, two up and two down.", "This is the lowest state found from 23 collinear starts. The list's distances and energies, per Cu or Ni atom, are from rougher runs with fewer k-points, on the structure relaxed from parallel spins. With the two compared states relaxed and with the full k-points, this state lies 9.3 meV per Cu or Ni atom below parallel spins. The list leaves out further states, from −6.5 up.", "In its magnetic order, a distortion shifts atoms by up to 0.02 Å, which is averaged out in the structure that is given.", "The crystal has moments on Cu, which has no U, and in our tests on such compounds the gap in r²SCAN+U was typically a third of HSE06's."]}}